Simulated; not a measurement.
{"formula": "Ca2Rh5Sn4", "space_group": "Fmmm", "property": "plasma frequency and Fermi velocity", "method": {"name": "r²SCAN", "program": "The DFT code and BoltzTraP2 26.3.1", "known_error": "In our tests on 28 metals, its plasma frequencies missed the measured ones by 13% in the median and were mostly too high, most of all in the magnets Fe and FeSn, at 1.7 and 2.6 times the measured."}, "notes": ["BoltzTraP2 interpolated the bands from 2656 irreducible k-points. The sums over the Fermi surface are at 300 K, without spin–orbit coupling. The plasma frequency is Drude's, unscreened. All electrons are taken to have one mean free path λ, which isn't calculated. Correlations that make electrons heavier are left out."], "structure": {"cell": {"a": 5.9, "b": 10.052, "c": 15.728}, "sites": [["Ca", "8i", 0, 0, 0.3858], ["Rh", "4a", 0, 0, 0], ["Rh", "8e", 0.25, 0.25, 0], ["Rh", "8f", 0.25, 0.25, 0.25], ["Sn", "16m", 0, 0.1615, 0.1289]], "relaxed_in": "r²SCAN", "starting_structure": "a calculated one from the Alexandria database"}, "values": {"plasma_frequency_eV": 3.5, "rms_fermi_velocity_1e5_m_per_s": 5.01, "resistivity_times_mean_free_path_1e-16_ohm_m2": 22.4, "lowest_plasma_frequency_eV": 1.74, "highest_plasma_frequency_eV": 5.26, "resistivity_times_mean_free_path_along_best_axis_1e-16_ohm_m2": 10.8, "resistivity_times_mean_free_path_along_worst_axis_1e-16_ohm_m2": 66.8}, "ground_state": {"method": "r²SCAN", "program": "dft", "energy_above_hull_meV_per_atom": 54, "magnetic_order": "none"}, "notes_on_the_results": {"notes": ["The plasma frequency is 5.26 eV along c, 2.48 along a and 1.74 along b, with a root mean square of 3.50. On their own k-mesh, these sums have 0.40 states per eV and atom at the Fermi level.", "The resistivity times λ is 10.8 × 10⁻¹⁶ Ω m² along c, 38.1 along a and 66.8 along b, with a harmonic mean of 22.4."]}, "run_times": {"this_property": ["r²SCAN single point with band energies, 11 runs (11 atoms, 192 k-points): from 9 s (bands at 66 k-points) to 48 s (bands at 1,066 k-points) on 16 vCPUs, summing to 5.3 min.", "BoltzTraP2, band interpolation and Boltzmann transport, 5 runs (11 atoms, 5 bands): from 3 s (66 irreducible k-points) to 36 s (2,656 irreducible k-points) on 4 vCPUs (AMD EPYC), summing to 57 s.", "Together these used 88 vCPU-minutes."]}}